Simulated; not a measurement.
{"material": "amorphous SiO₂/largely crystalline HfO₂ with an oxide layer of 75% Dy and 25% Y", "family": "dipole layers between amorphous silica and largely crystalline hafnia", "design": {"dopant": "Y", "codopant": "Dy", "share": 75}, "added_cations_1e14_per_cm2": {"Dy": 5.44, "Y": 1.81}, "method": "Learned potentials made this structure. NEP89 quenched the two films, and PET-MAD relaxed them, and then, with every mass set to 25 u, melted the middle of the stack at 5000 K, held it at 3200 K for 4.5 ps, cooled it to 1400 K in 9 ps and then to 100 K, and relaxed it. r²SCAN in our DFT code at 500 eV (PAW, Γ point, dipole correction) then relaxed it for up to 12 steps, towards 0.12 eV/Å. Atoms tagged 0 stayed where the potentials put them, and those tagged 2 moved as one body. The undoped stacks' and crystalline oxides' values were calculated beforehand in our DFT code, with the same PAW files. A threshold shift is the vacuum step of a blank, which is the same stack with a layer of HfO₂, less this stack's. The learned potential is poor for open 4f shells, so it melted Y in place of Dy, and only the DFT relaxation tells the two apart. There Dy is trivalent, with its 4f electrons held in the core, so their levels are left out of the gap.", "check_against_measurements": "This method missed its check: for six elements, differences between mean shifts were 0.32 V off, where 0.25 was allowed and predicting no change gives 0.44. That supports a large change's direction, and not its size. The other quantities are unchecked. Measured with Dy alone, in other stacks: about −0.25 V from a 1 nm cap, of which an unknown share reached the interface (Van Elshocht et al., Journal of Vacuum Science and Technology B 27, 209, 2009). Measured with Y alone, in other stacks: −0.14 V for 0.1 nm of its oxide, and −0.22 V for 0.7 nm (Zheng et al., IEEE Transactions on Electron Devices, 2022).", "limits": "There is no silicon channel, gate metal or fixed charge, and the layer was put at the interface by hand. The potentials have no explicit long-range electrostatics. PET-MAD's energies favour large dipoles more than r²SCAN's do, so it probably exaggerates differences between layers. The slab's free faces can set its gap. The melt's height is fixed by an assumed volume for each oxide, which the added thickness mostly repeats.", "note": "This is one small glass. Its step scatters from glass to glass by 0.6 to 1.2 V, depending on the layer, so only the mean of many is a prediction. A state's shares are as our DFT code divides it among the atoms, and another division would give other shares.", "caution": "Some of these results are doubtful; see the notes after them.", "zero_of_the_shifts": "The blank only adds HfO₂ to HfO₂, which should shift nothing, yet its vacuum step lies 0.26 ± 0.05 V from that of the stack with no layer, for an unknown cause. So the zero of these shifts is unsure by about that much, and those from the blank were mostly more negative than the measured ones.", "threshold_shift_of_all_cells_V": {"mean": -0.321, "standard_error": 0.068, "cells": 128, "mean_from_the_stack_with_no_layer": -0.056}, "r2SCAN": {"vacuum_step_hafnia_less_silica_eV": -1.143, "slab_gap_eV": 4.341, "highest_filled_state_shares": {"O": 0.94, "Si": 0.0, "Hf": 0.05, "Dy": 0.0, "Y": 0.0}, "lowest_empty_state_shares": {"O": 0.38, "Si": 0.0, "Hf": 0.61, "Dy": 0.0, "Y": 0.0}, "threshold_shift_V": -0.698, "largest_force_left_eV_per_angstrom": 0.081, "dopants": {"Dy": {"effective_coordination_number": 5.66, "oxygen_bond_angstrom": 2.273, "share_of_its_oxygens_on_Si": 0.56, "share_of_its_oxygens_on_Hf": 0.44}, "Y": {"effective_coordination_number": 4.53, "oxygen_bond_angstrom": 2.229, "share_of_its_oxygens_on_Si": 0.33, "share_of_its_oxygens_on_Hf": 0.56}}, "Si_O_Si_bridges": 41, "oxygens_on_one_Si": 14, "O_O_bonds": 0}, "structure_from_the_learned_potentials": {"cell_angstrom": [10.5, 10.5, 29.0], "elements": "O Si O Si O O Si Si O Si O Si O O O O Si O O O O Si Si O O O Si O O O O O Si O O O O Si O O O O Si O O Si Si Si O O O Si O O Si O O O O O O Si Si O O O O O Si Si Si Si O Hf O O Hf O O O Hf Hf O O O Hf O Hf O Hf O O Hf O O O O Hf O O O O O Hf Hf O O Hf Hf O O Hf Hf O Hf O O Hf O O O O O O O O Hf O Hf O Hf O O O O O O Hf O O O Hf Hf Hf O Dy Dy O O O O O Dy O Y Dy O O O Dy O Dy Y O", "tags": "00111000011111000101011110011001010101110110101111110011011000000000001111222222211212111121222212111111212122222222212111122221112212121111211111111111111111111111", "positions_angstrom": [[10.264, 2.8, 5.305], [2.263, 7.018, 6.85], [4.746, 3.939, 10.273], [9.516, 1.573, 13.53], [2.682, 10.184, 12.022], [3.798, 2.827, 8.095], [10.419, 5.594, 7.345], [8.931, 3.667, 5.814], [3.517, 6.931, 5.847], [3.072, 2.007, 16.42], [7.01, 1.004, 10.132], [3.778, 2.818, 9.695], [7.262, 3.527, 10.902], [5.235, 9.734, 10.854], [2.628, 7.058, 8.43], [5.298, 7.05, 7.67], [6.586, 6.3, 8.263], [0.615, 1.197, 13.124], [7.691, 7.498, 8.328], [9.129, 6.768, 10.623], [1.378, 5.684, 6.666], [1.072, 10.295, 12.317], [3.981, 9.214, 11.739], [9.227, 2.338, 9.754], [0.42, 0.095, 10.857], [4.754, 1.205, 6.153], [3.985, 2.627, 6.49], [4.356, 1.33, 9.954], [3.124, 6.752, 14.28], [5.816, 10.239, 8.124], [1.142, 0.468, 5.936], [3.571, 7.892, 10.879], [9.658, 3.0, 8.375], [4.484, 8.883, 13.236], [2.437, 2.69, 5.942], [4.133, 0.806, 16.714], [10.167, 6.987, 8.122], [6.069, 4.634, 10.909], [2.334, 3.19, 10.4], [9.011, 0.447, 14.579], [7.506, 3.908, 5.028], [1.088, 8.146, 10.311], [5.614, 0.317, 9.698], [3.308, 9.922, 7.246], [3.009, 4.099, 12.81], [5.055, 7.336, 6.083], [0.338, 9.508, 9.693], [9.041, 7.514, 9.207], [6.407, 5.781, 9.788], [8.582, 1.636, 12.213], [9.316, 9.103, 9.43], [2.028, 4.346, 11.54], [1.452, 8.335, 6.342], [1.031, 9.946, 8.342], [2.408, 7.217, 10.011], [4.191, 8.432, 15.986], [5.306, 8.948, 5.86], [2.042, 5.837, 10.792], [0.598, 4.466, 12.312], [5.923, 6.235, 5.218], [10.247, 4.506, 8.528], [1.723, 9.815, 6.92], [6.281, 4.722, 5.789], [6.855, 5.044, 7.278], [4.933, 3.802, 5.861], [8.547, 2.899, 7.197], [9.44, 5.187, 6.124], [0.447, 2.175, 7.79], [0.943, 2.064, 6.221], [4.836, 10.209, 6.818], [4.36, 7.838, 14.451], [7.995, 2.117, 10.773], [9.424, 8.201, 18.463], [0.725, 9.236, 18.439], [0.74, 6.421, 23.909], [0.735, 8.863, 23.97], [9.49, 2.475, 23.548], [2.486, 6.47, 21.95], [4.236, 6.42, 23.907], [2.487, 1.223, 21.966], [2.486, 7.716, 23.539], [4.321, 4.374, 18.467], [0.71, 2.63, 19.523], [9.486, 9.195, 22.157], [2.812, 2.886, 17.862], [5.989, 2.475, 23.548], [4.378, 0.218, 19.791], [6.031, 1.654, 19.691], [5.975, 3.184, 18.209], [2.521, 6.86, 19.924], [5.984, 6.474, 21.949], [9.531, 0.267, 18.197], [0.739, 5.058, 22.432], [2.487, 3.941, 22.151], [7.738, 8.863, 23.972], [0.738, 3.62, 23.966], [7.798, 0.11, 20.313], [9.487, 7.719, 23.54], [7.888, 2.66, 19.825], [2.242, 0.168, 18.315], [7.648, 7.889, 20.118], [7.452, 5.16, 16.478], [4.181, 5.416, 20.255], [9.48, 6.731, 19.878], [4.237, 10.309, 22.448], [0.688, 0.136, 20.328], [9.49, 6.471, 21.953], [0.711, 4.266, 18.293], [7.738, 10.311, 22.45], [5.989, 3.945, 22.153], [7.739, 1.178, 23.925], [2.488, 2.473, 23.548], [0.737, 10.31, 22.449], [9.491, 3.941, 22.149], [7.741, 5.057, 22.43], [0.741, 1.176, 23.925], [4.235, 8.861, 23.968], [9.527, 1.426, 19.885], [4.239, 1.175, 23.924], [5.686, 6.901, 14.509], [6.028, 5.734, 18.554], [9.585, 5.479, 18.21], [2.361, 5.494, 18.352], [5.988, 9.199, 22.161], [7.741, 3.62, 23.963], [5.988, 1.227, 21.966], [5.987, 7.717, 23.539], [7.969, 9.228, 16.494], [7.742, 9.335, 18.603], [6.659, 0.598, 18.051], [4.237, 5.057, 22.431], [2.486, 9.196, 22.157], [7.936, 5.29, 20.276], [9.488, 1.222, 21.967], [4.115, 8.008, 20.328], [7.736, 6.422, 23.903], [3.625, 3.084, 15.289], [2.54, 1.532, 19.753], [0.68, 5.312, 20.248], [0.734, 8.479, 16.493], [4.237, 3.618, 23.964], [7.714, 4.306, 18.458], [4.092, 9.712, 17.928], [5.804, 7.078, 20.02], [9.125, 3.081, 17.424], [9.303, 4.877, 15.512], [2.349, 6.762, 16.417], [1.608, 1.653, 15.849], [5.826, 8.466, 18.302], [4.203, 2.734, 19.971], [2.664, 8.164, 18.203], [9.618, 2.975, 14.354], [0.006, 6.703, 12.208], [9.604, 6.677, 14.244], [8.277, 1.14, 16.588], [1.511, 3.181, 14.347], [0.936, 4.744, 16.164], [0.421, 8.992, 13.042], [5.806, 5.052, 12.416], [4.577, 4.886, 14.175], [4.317, 5.495, 16.613], [6.11, 6.894, 16.633], [9.661, 8.755, 15.07], [0.795, 7.907, 20.011]]}, "structure_after_r2SCAN": {"cell_angstrom": [10.5, 10.5, 29.0], "elements": "O Si O Si O O Si Si O Si O Si O O O O Si O O O O Si Si O O O Si O O O O O Si O O O O Si O O O O Si O O Si Si Si O O O Si O O Si O O O O O O Si Si O O O O O Si Si Si Si O Hf O O Hf O O O Hf Hf O O O Hf O Hf O Hf O O Hf O O O O Hf O O O O O Hf Hf O O Hf Hf O O Hf Hf O Hf O O Hf O O O O O O O O Hf O Hf O Hf O O O O O O Hf O O O Hf Hf Hf O Dy Dy O O O O O Dy O Y Dy O O O Dy O Dy Y O", "tags": "00111000011111000101011110011001010101110110101111110011011000000000001111222222211212111121222212111111212122222222212111122221112212121111211111111111111111111111", "positions_angstrom": [[10.264, 2.8, 5.305], [2.263, 7.018, 6.85], [4.718, 4.038, 10.218], [9.613, 1.475, 13.462], [2.783, 10.168, 11.944], [3.798, 2.827, 8.095], [10.419, 5.594, 7.345], [8.931, 3.667, 5.814], [3.517, 6.931, 5.847], [3.472, 1.791, 16.093], [7.146, 0.824, 10.143], [3.83, 2.827, 9.687], [7.249, 3.386, 10.588], [5.246, 9.651, 10.706], [2.628, 7.058, 8.43], [5.298, 7.05, 7.67], [6.586, 6.3, 8.263], [0.702, 1.127, 13.049], [7.691, 7.498, 8.328], [9.112, 6.709, 10.587], [1.378, 5.684, 6.666], [1.18, 10.244, 12.24], [4.054, 9.171, 11.664], [9.324, 2.259, 9.738], [0.482, 0.076, 10.816], [4.754, 1.205, 6.153], [3.985, 2.627, 6.49], [4.536, 1.404, 9.989], [3.427, 6.68, 14.041], [5.816, 10.239, 8.124], [1.142, 0.468, 5.936], [3.582, 7.812, 10.902], [9.658, 3.0, 8.375], [4.676, 8.9, 13.114], [2.437, 2.69, 5.942], [4.577, 0.632, 16.334], [10.167, 6.987, 8.122], [6.149, 4.554, 10.796], [2.363, 3.125, 10.366], [9.098, 0.32, 14.482], [7.506, 3.908, 5.028], [1.101, 8.111, 10.284], [5.695, 0.301, 9.677], [3.308, 9.922, 7.246], [3.118, 4.077, 12.69], [5.055, 7.336, 6.083], [0.346, 9.476, 9.678], [9.034, 7.495, 9.203], [6.455, 5.782, 9.777], [8.636, 1.667, 12.19], [9.321, 9.078, 9.455], [2.072, 4.299, 11.482], [1.452, 8.335, 6.342], [1.031, 9.946, 8.342], [2.425, 7.184, 10.002], [4.561, 8.285, 15.764], [5.306, 8.948, 5.86], [2.028, 5.787, 10.728], [0.662, 4.391, 12.289], [5.923, 6.235, 5.218], [10.247, 4.506, 8.528], [1.723, 9.815, 6.92], [6.281, 4.722, 5.789], [6.855, 5.044, 7.278], [4.933, 3.802, 5.861], [8.547, 2.899, 7.197], [9.44, 5.187, 6.124], [0.447, 2.175, 7.79], [0.943, 2.064, 6.221], [4.836, 10.209, 6.818], [4.673, 7.74, 14.22], [8.064, 2.025, 10.708], [9.91, 8.218, 18.198], [1.233, 9.096, 18.153], [1.176, 6.258, 23.508], [1.171, 8.699, 23.57], [9.926, 2.311, 23.147], [2.922, 6.307, 21.55], [4.672, 6.256, 23.507], [2.923, 1.059, 21.566], [2.922, 7.553, 23.139], [4.77, 4.233, 18.038], [1.186, 2.453, 19.208], [9.922, 9.032, 21.756], [3.278, 2.695, 17.519], [6.425, 2.311, 23.147], [4.826, 0.068, 19.458], [6.474, 1.473, 19.319], [6.461, 3.009, 17.776], [2.978, 6.687, 19.555], [6.42, 6.311, 21.549], [9.811, 0.207, 17.697], [1.175, 4.894, 22.031], [2.923, 3.777, 21.75], [8.174, 8.699, 23.572], [1.173, 3.456, 23.566], [8.213, -0.032, 19.913], [9.923, 7.555, 23.14], [8.304, 2.502, 19.438], [2.715, 0.039, 17.983], [8.07, 7.732, 19.698], [7.83, 4.906, 16.162], [4.63, 5.262, 19.85], [9.915, 6.654, 19.498], [4.673, 10.146, 22.048], [1.034, -0.072, 19.903], [9.926, 6.307, 21.553], [1.083, 4.113, 18.008], [8.174, 10.147, 22.05], [6.425, 3.782, 21.752], [8.174, 1.014, 23.524], [2.924, 2.309, 23.148], [1.173, 10.146, 22.048], [9.927, 3.777, 21.748], [8.177, 4.893, 22.029], [1.176, 1.012, 23.524], [4.671, 8.698, 23.568], [9.963, 1.266, 19.465], [4.674, 1.012, 23.523], [5.987, 6.815, 14.181], [6.461, 5.588, 18.178], [10.001, 5.475, 17.785], [2.79, 5.313, 18.005], [6.424, 9.036, 21.76], [8.177, 3.456, 23.562], [6.424, 1.063, 21.566], [6.422, 7.554, 23.139], [8.172, 8.437, 16.225], [8.131, 9.169, 18.188], [7.044, 0.41, 17.632], [4.673, 4.893, 22.031], [2.922, 9.032, 21.757], [8.373, 5.167, 19.917], [9.924, 1.058, 21.567], [4.529, 7.852, 20.022], [8.171, 6.259, 23.502], [3.938, 2.879, 14.954], [3.044, 1.425, 19.385], [1.058, 5.128, 19.859], [1.156, 8.314, 16.207], [4.672, 3.454, 23.564], [8.122, 4.221, 18.163], [4.532, 9.551, 17.561], [6.208, 6.94, 19.64], [9.728, 3.046, 17.299], [9.722, 4.872, 15.298], [2.694, 6.63, 16.139], [1.991, 1.401, 15.589], [6.184, 8.314, 18.0], [4.699, 2.595, 19.599], [3.084, 8.021, 17.902], [9.75, 2.8, 14.397], [0.089, 6.646, 12.068], [9.855, 6.647, 14.095], [8.572, 1.432, 16.362], [1.759, 3.009, 14.201], [1.364, 4.578, 15.855], [0.566, 8.92, 12.927], [6.08, 4.849, 12.333], [4.785, 4.765, 14.0], [4.709, 5.315, 16.263], [6.628, 6.801, 16.246], [9.944, 8.66, 14.965], [1.25, 7.716, 19.688]]}, "notes_on_the_results": {"known_limit": "Where our DFT code holds a lanthanide's 4f shell in the core, it uses pslibrary's PAW files with an added f projector. That projector was set by agreement with VASP, so a repeat in VASP isn't wholly independent. "}, "run_times": ["melt and quench of 2 cells with the learned potential PET-MAD, 64 runs (164 atoms): 2,912 to 4,964 s each on 4 vCPUs (AMD EPYC, Intel Xeon).", "r²SCAN relaxation in our DFT code, 128 runs (164 atoms): 131 to 1,145 s each on 16 vCPUs (AMD EPYC, Intel Xeon).", "HSE06 single point in our DFT code, 4 runs (164 atoms): 548 to 1,209 s each on 16 vCPUs (AMD EPYC, Intel Xeon)."]}